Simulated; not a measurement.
{"series": "A film of a tetragonal (P4mm) perovskite-type crystal (001), 16 cation planes thick, ending in BO₂ below and AO above, at the polar bulk's lattice, between Ni-ended NiAl(001) electrodes", "what_changes": "the film", "about": "These values are gathered from the members' own records, and the series may have further members that aren't given here. A pair of members is compared in the methods that have both. The methods disagree on it if two put it in opposite orders, each by more than any stated margin, and it's otherwise too close to tell if one is within that margin. Signs are counted likewise. A percentage is null where the mean size is within the margin. Agreement between methods doesn't show that they're right.", "quantities": [{"quantity": "the electron barrier at the top electrode, with the polarisation pointing towards it, with HSE06's band edges, in eV", "methods_and_checks": ["Each is a shorted, periodic stack at 0 K, relaxed in r²SCAN+rVV10 in VASP from one domain, with interfaces that the learned potential PET-MAD proposed. The other methods are single points on that structure. The electrodes are strained onto the film, by amounts and in cells that can differ between members. An alloy is one ordered arrangement. A stack with an electrode of pure Fe, Co or Ni has collinear spin, and any other has no spin, even if it's magnetic. A barrier is the distance from the Fermi level to the film's band edge, extrapolated to its outermost cations along the straight line of the electrostatic potential at its middle's atoms, whose slope is the field. In a polar (001) fluorite that line is fitted with a tail from each face, which falls to 31% a plane, so its field is the one that the middle would have without the faces' distortions. The values with HSE06's edges are r²SCAN+rVV10's, moved by HSE06's shift of the edge in the film's bulk, so for one bulk their changes are r²SCAN+rVV10's own. These ideal interfaces miss our marks against measured ones, which are rough, oxidised and full of defects. Our 52 barriers with HSE06's edges are a mean of 0.6 eV (28%) off, counting three that we couldn't calculate as wholly wrong, and their changes between electrodes 0.47 eV (94%), with 71% of signs right. In GaN the Fermi level always came out too near the valence band, by up to 1.2 eV. In our own tests, HSE06 in the whole stack differed from its edges alone by a mean of 0.15 eV, and by up to 0.7 (25%). An electrode twice as thick moved two stacks' barriers by up to 0.07 eV (3%), and Quantum ESPRESSO matched VASP's PBEsol barriers to a mean of 0.01 eV (under 1%). Faces of nearly the same energy can have very different barriers, and the search can miss a lower one. Between HfO₂, Hf₀.₅Zr₀.₅O₂ and ZrO₂ on one electrode, beyond the usual shift between those films, 30% of the barriers differed by over 0.25 eV (14% of their mean), and the worst by 2.5 eV, which can reverse the change on switching. So such a difference may come from the face that was found, and not from the film or electrode."]}, {"quantity": "the electron barrier at the top electrode, with the polarisation pointing towards it, in eV", "methods_and_checks": ["Each is a shorted, periodic stack at 0 K, relaxed in r²SCAN+rVV10 in VASP from one domain, with interfaces that the learned potential PET-MAD proposed. The other methods are single points on that structure. The electrodes are strained onto the film, by amounts and in cells that can differ between members. An alloy is one ordered arrangement. A stack with an electrode of pure Fe, Co or Ni has collinear spin, and any other has no spin, even if it's magnetic. A barrier is the distance from the Fermi level to the film's band edge, extrapolated to its outermost cations along the straight line of the electrostatic potential at its middle's atoms, whose slope is the field. In a polar (001) fluorite that line is fitted with a tail from each face, which falls to 31% a plane, so its field is the one that the middle would have without the faces' distortions. These ideal interfaces miss our marks against measured ones, which are rough, oxidised and full of defects. Our 52 barriers with HSE06's edges are a mean of 0.6 eV (28%) off, counting three that we couldn't calculate as wholly wrong, and their changes between electrodes 0.47 eV (94%), with 71% of signs right. In GaN the Fermi level always came out too near the valence band, by up to 1.2 eV. In our own tests, HSE06 in the whole stack differed from its edges alone by a mean of 0.15 eV, and by up to 0.7 (25%). An electrode twice as thick moved two stacks' barriers by up to 0.07 eV (3%), and Quantum ESPRESSO matched VASP's PBEsol barriers to a mean of 0.01 eV (under 1%). Faces of nearly the same energy can have very different barriers, and the search can miss a lower one. Between HfO₂, Hf₀.₅Zr₀.₅O₂ and ZrO₂ on one electrode, beyond the usual shift between those films, 30% of the barriers differed by over 0.25 eV (14% of their mean), and the worst by 2.5 eV, which can reverse the change on switching. So such a difference may come from the face that was found, and not from the film or electrode."]}, {"quantity": "the upward polarisation in the film's middle, as a share of the bulk's at the same strain, after relaxing from the upward state", "methods_and_checks": ["Each is a shorted, periodic stack at 0 K, relaxed in r²SCAN+rVV10 in VASP from one domain, with interfaces that the learned potential PET-MAD proposed. The other methods are single points on that structure. The electrodes are strained onto the film, by amounts and in cells that can differ between members. An alloy is one ordered arrangement. A stack with an electrode of pure Fe, Co or Ni has collinear spin, and any other has no spin, even if it's magnetic. The barriers' changes on switching also miss our mark. Eight are a mean of 0.7 eV (130%) from measured ones, which is worse than guessing no change. SrRuO₃'s screening length on BaTiO₃ is 2.1 and 3.4 times two measured ones. An electrode twice as thick moved two stacks' changes by 0.05 eV (14 and 10%). Faces of nearly the same energy can have very different barriers, and the search can miss a lower one. Between HfO₂, Hf₀.₅Zr₀.₅O₂ and ZrO₂ on one electrode, beyond the usual shift between those films, 30% of the barriers differed by over 0.25 eV (14% of their mean), and the worst by 2.5 eV, which can reverse the change on switching. So such a difference may come from the face that was found, and not from the film or electrode."], "members": [{"member": "BaTiO₃", "note": "Its cell has 16 Å², with an electrode strained by up to 2%. Polarised downwards: Its polarisation reversed. It has doubts on carriers that may spill into the film in r²SCAN+rVV10.", "r²SCAN+rVV10": 0.99}, {"member": "KNbO₃", "note": "Its cell has 16 Å², with an electrode strained by up to 2%. Polarised downwards: Its polarisation reversed. It has doubts on the k-mesh. ", "r²SCAN+rVV10": 0.95}, {"member": "PbTiO₃", "note": "Its cell has 15 Å², with an electrode strained by up to 4%. It has doubts on the k-mesh and a band edge that may pin a lower method. ", "r²SCAN+rVV10": 0.93}, {"member": "PbZr₀.₅Ti₀.₅O₃", "note": "Its cell has 32 Å², with an electrode strained by up to 1%. It has no rotation axis, so its faces can slide as they relax. It has doubts on the k-mesh. ", "r²SCAN+rVV10": 0.95}]}, {"quantity": "the downward polarisation in the film's middle, as a share of the bulk's at the same strain, after relaxing from the downward state", "methods_and_checks": ["Each is a shorted, periodic stack at 0 K, relaxed in r²SCAN+rVV10 in VASP from one domain, with interfaces that the learned potential PET-MAD proposed. The other methods are single points on that structure. The electrodes are strained onto the film, by amounts and in cells that can differ between members. An alloy is one ordered arrangement. A stack with an electrode of pure Fe, Co or Ni has collinear spin, and any other has no spin, even if it's magnetic. The barriers' changes on switching also miss our mark. Eight are a mean of 0.7 eV (130%) from measured ones, which is worse than guessing no change. SrRuO₃'s screening length on BaTiO₃ is 2.1 and 3.4 times two measured ones. An electrode twice as thick moved two stacks' changes by 0.05 eV (14 and 10%). Faces of nearly the same energy can have very different barriers, and the search can miss a lower one. Between HfO₂, Hf₀.₅Zr₀.₅O₂ and ZrO₂ on one electrode, beyond the usual shift between those films, 30% of the barriers differed by over 0.25 eV (14% of their mean), and the worst by 2.5 eV, which can reverse the change on switching. So such a difference may come from the face that was found, and not from the film or electrode."], "members": [{"member": "BaTiO₃", "note": "Its cell has 16 Å², with an electrode strained by up to 2%. Polarised downwards: Its polarisation reversed. It has doubts on carriers that may spill into the film in r²SCAN+rVV10.", "r²SCAN+rVV10": -0.98}, {"member": "KNbO₃", "note": "Its cell has 16 Å², with an electrode strained by up to 2%. Polarised downwards: Its polarisation reversed. It has doubts on the k-mesh. ", "r²SCAN+rVV10": -0.95}, {"member": "PbTiO₃", "note": "Its cell has 15 Å², with an electrode strained by up to 4%. It has doubts on the k-mesh and a band edge that may pin a lower method. ", "r²SCAN+rVV10": 0.64}, {"member": "PbZr₀.₅Ti₀.₅O₃", "note": "Its cell has 32 Å², with an electrode strained by up to 1%. It has no rotation axis, so its faces can slide as they relax. It has doubts on the k-mesh. ", "r²SCAN+rVV10": 0.81}]}, {"quantity": "the electron barrier at the top electrode, with the polarisation pointing away from it, with HSE06's band edges, in eV", "methods_and_checks": ["Each is a shorted, periodic stack at 0 K, relaxed in r²SCAN+rVV10 in VASP from one domain, with interfaces that the learned potential PET-MAD proposed. The other methods are single points on that structure. The electrodes are strained onto the film, by amounts and in cells that can differ between members. An alloy is one ordered arrangement. A stack with an electrode of pure Fe, Co or Ni has collinear spin, and any other has no spin, even if it's magnetic. A barrier is the distance from the Fermi level to the film's band edge, extrapolated to its outermost cations along the straight line of the electrostatic potential at its middle's atoms, whose slope is the field. In a polar (001) fluorite that line is fitted with a tail from each face, which falls to 31% a plane, so its field is the one that the middle would have without the faces' distortions. The values with HSE06's edges are r²SCAN+rVV10's, moved by HSE06's shift of the edge in the film's bulk, so for one bulk their changes are r²SCAN+rVV10's own. These ideal interfaces miss our marks against measured ones, which are rough, oxidised and full of defects. Our 52 barriers with HSE06's edges are a mean of 0.6 eV (28%) off, counting three that we couldn't calculate as wholly wrong, and their changes between electrodes 0.47 eV (94%), with 71% of signs right. In GaN the Fermi level always came out too near the valence band, by up to 1.2 eV. In our own tests, HSE06 in the whole stack differed from its edges alone by a mean of 0.15 eV, and by up to 0.7 (25%). An electrode twice as thick moved two stacks' barriers by up to 0.07 eV (3%), and Quantum ESPRESSO matched VASP's PBEsol barriers to a mean of 0.01 eV (under 1%). Faces of nearly the same energy can have very different barriers, and the search can miss a lower one. Between HfO₂, Hf₀.₅Zr₀.₅O₂ and ZrO₂ on one electrode, beyond the usual shift between those films, 30% of the barriers differed by over 0.25 eV (14% of their mean), and the worst by 2.5 eV, which can reverse the change on switching. So such a difference may come from the face that was found, and not from the film or electrode."], "members": [{"member": "PbTiO₃", "note": "Its cell has 15 Å², with an electrode strained by up to 4%. It has doubts on the k-mesh and a band edge that may pin a lower method. ", "HSE06's edges on r²SCAN+rVV10's line-up": 1.42}, {"member": "PbZr₀.₅Ti₀.₅O₃", "note": "Its cell has 32 Å², with an electrode strained by up to 1%. It has no rotation axis, so its faces can slide as they relax. It has doubts on the k-mesh. ", "HSE06's edges on r²SCAN+rVV10's line-up": 1.95}]}, {"quantity": "the electron barrier at the top electrode, with the polarisation pointing away from it, in eV", "methods_and_checks": ["Each is a shorted, periodic stack at 0 K, relaxed in r²SCAN+rVV10 in VASP from one domain, with interfaces that the learned potential PET-MAD proposed. The other methods are single points on that structure. The electrodes are strained onto the film, by amounts and in cells that can differ between members. An alloy is one ordered arrangement. A stack with an electrode of pure Fe, Co or Ni has collinear spin, and any other has no spin, even if it's magnetic. A barrier is the distance from the Fermi level to the film's band edge, extrapolated to its outermost cations along the straight line of the electrostatic potential at its middle's atoms, whose slope is the field. In a polar (001) fluorite that line is fitted with a tail from each face, which falls to 31% a plane, so its field is the one that the middle would have without the faces' distortions. These ideal interfaces miss our marks against measured ones, which are rough, oxidised and full of defects. Our 52 barriers with HSE06's edges are a mean of 0.6 eV (28%) off, counting three that we couldn't calculate as wholly wrong, and their changes between electrodes 0.47 eV (94%), with 71% of signs right. In GaN the Fermi level always came out too near the valence band, by up to 1.2 eV. In our own tests, HSE06 in the whole stack differed from its edges alone by a mean of 0.15 eV, and by up to 0.7 (25%). An electrode twice as thick moved two stacks' barriers by up to 0.07 eV (3%), and Quantum ESPRESSO matched VASP's PBEsol barriers to a mean of 0.01 eV (under 1%). Faces of nearly the same energy can have very different barriers, and the search can miss a lower one. Between HfO₂, Hf₀.₅Zr₀.₅O₂ and ZrO₂ on one electrode, beyond the usual shift between those films, 30% of the barriers differed by over 0.25 eV (14% of their mean), and the worst by 2.5 eV, which can reverse the change on switching. So such a difference may come from the face that was found, and not from the film or electrode."], "members": [{"member": "PbTiO₃", "note": "Its cell has 15 Å², with an electrode strained by up to 4%. It has doubts on the k-mesh and a band edge that may pin a lower method. ", "PBEsol": 0.76, "LDA": 0.72, "RPBE": 0.8}, {"member": "PbZr₀.₅Ti₀.₅O₃", "note": "Its cell has 32 Å², with an electrode strained by up to 1%. It has no rotation axis, so its faces can slide as they relax. It has doubts on the k-mesh. ", "r²SCAN+rVV10": 1.65, "PBEsol": 1.41, "LDA": 1.37, "RPBE": 1.47}]}, {"quantity": "the top electrode's electron barrier with the polarisation pointing away from it, less that with it pointing towards it, in eV", "methods_and_checks": ["Each is a shorted, periodic stack at 0 K, relaxed in r²SCAN+rVV10 in VASP from one domain, with interfaces that the learned potential PET-MAD proposed. The other methods are single points on that structure. The electrodes are strained onto the film, by amounts and in cells that can differ between members. An alloy is one ordered arrangement. A stack with an electrode of pure Fe, Co or Ni has collinear spin, and any other has no spin, even if it's magnetic. A barrier is the distance from the Fermi level to the film's band edge, extrapolated to its outermost cations along the straight line of the electrostatic potential at its middle's atoms, whose slope is the field. In a polar (001) fluorite that line is fitted with a tail from each face, which falls to 31% a plane, so its field is the one that the middle would have without the faces' distortions. A cubic electrode on a perovskite starts from one registry in both polarities, and otherwise each polarity has its own lowest interfaces. A change in their bonding can outweigh the imperfect screening, and reverse the sign. The barriers' changes on switching also miss our mark. Eight are a mean of 0.7 eV (130%) from measured ones, which is worse than guessing no change. SrRuO₃'s screening length on BaTiO₃ is 2.1 and 3.4 times two measured ones. An electrode twice as thick moved two stacks' changes by 0.05 eV (14 and 10%). Faces of nearly the same energy can have very different barriers, and the search can miss a lower one. Between HfO₂, Hf₀.₅Zr₀.₅O₂ and ZrO₂ on one electrode, beyond the usual shift between those films, 30% of the barriers differed by over 0.25 eV (14% of their mean), and the worst by 2.5 eV, which can reverse the change on switching. So such a difference may come from the face that was found, and not from the film or electrode."], "members": [{"member": "PbTiO₃", "note": "Its cell has 15 Å², with an electrode strained by up to 4%. It has doubts on the k-mesh and a band edge that may pin a lower method. "}, {"member": "PbZr₀.₅Ti₀.₅O₃", "note": "Its cell has 32 Å², with an electrode strained by up to 1%. It has no rotation axis, so its faces can slide as they relax. It has doubts on the k-mesh. "}]}, {"quantity": "the top electrode's effective screening length, in Å", "methods_and_checks": ["Each is a shorted, periodic stack at 0 K, relaxed in r²SCAN+rVV10 in VASP from one domain, with interfaces that the learned potential PET-MAD proposed. The other methods are single points on that structure. The electrodes are strained onto the film, by amounts and in cells that can differ between members. An alloy is one ordered arrangement. A stack with an electrode of pure Fe, Co or Ni has collinear spin, and any other has no spin, even if it's magnetic. A barrier is the distance from the Fermi level to the film's band edge, extrapolated to its outermost cations along the straight line of the electrostatic potential at its middle's atoms, whose slope is the field. In a polar (001) fluorite that line is fitted with a tail from each face, which falls to 31% a plane, so its field is the one that the middle would have without the faces' distortions. The effective screening length is ε₀ times the barrier's change on switching, over the displacement field's. A cubic electrode on a perovskite starts from one registry in both polarities, and otherwise each polarity has its own lowest interfaces. A change in their bonding can outweigh the imperfect screening, and reverse the sign. The barriers' changes on switching also miss our mark. Eight are a mean of 0.7 eV (130%) from measured ones, which is worse than guessing no change. SrRuO₃'s screening length on BaTiO₃ is 2.1 and 3.4 times two measured ones. An electrode twice as thick moved two stacks' changes by 0.05 eV (14 and 10%). Faces of nearly the same energy can have very different barriers, and the search can miss a lower one. Between HfO₂, Hf₀.₅Zr₀.₅O₂ and ZrO₂ on one electrode, beyond the usual shift between those films, 30% of the barriers differed by over 0.25 eV (14% of their mean), and the worst by 2.5 eV, which can reverse the change on switching. So such a difference may come from the face that was found, and not from the film or electrode."], "members": [{"member": "PbTiO₃", "note": "Its cell has 15 Å², with an electrode strained by up to 4%. It has doubts on the k-mesh and a band edge that may pin a lower method. "}, {"member": "PbZr₀.₅Ti₀.₅O₃", "note": "Its cell has 32 Å², with an electrode strained by up to 1%. It has no rotation axis, so its faces can slide as they relax. It has doubts on the k-mesh. "}]}, {"quantity": "the built-in voltage, as the top's electron barrier less the bottom's at no displacement field, in V", "methods_and_checks": ["Each is a shorted, periodic stack at 0 K, relaxed in r²SCAN+rVV10 in VASP from one domain, with interfaces that the learned potential PET-MAD proposed. The other methods are single points on that structure. The electrodes are strained onto the film, by amounts and in cells that can differ between members. An alloy is one ordered arrangement. A stack with an electrode of pure Fe, Co or Ni has collinear spin, and any other has no spin, even if it's magnetic. A barrier is the distance from the Fermi level to the film's band edge, extrapolated to its outermost cations along the straight line of the electrostatic potential at its middle's atoms, whose slope is the field. In a polar (001) fluorite that line is fitted with a tail from each face, which falls to 31% a plane, so its field is the one that the middle would have without the faces' distortions. The four built-in voltages that we checked against measurements were a mean of 1.3 V (about 190%) off, and two had the wrong sign. Faces of nearly the same energy can have very different barriers, and the search can miss a lower one. Between HfO₂, Hf₀.₅Zr₀.₅O₂ and ZrO₂ on one electrode, beyond the usual shift between those films, 30% of the barriers differed by over 0.25 eV (14% of their mean), and the worst by 2.5 eV, which can reverse the change on switching. So such a difference may come from the face that was found, and not from the film or electrode."]}, {"quantity": "the energy polarised upwards less downwards, in J/m²", "methods_and_checks": ["Each is a shorted, periodic stack at 0 K, relaxed in r²SCAN+rVV10 in VASP from one domain, with interfaces that the learned potential PET-MAD proposed. The other methods are single points on that structure. The electrodes are strained onto the film, by amounts and in cells that can differ between members. An alloy is one ordered arrangement. A stack with an electrode of pure Fe, Co or Ni has collinear spin, and any other has no spin, even if it's magnetic. These energies have no measured values to be checked against. Faces of nearly the same energy can have very different barriers, and the search can miss a lower one. Between HfO₂, Hf₀.₅Zr₀.₅O₂ and ZrO₂ on one electrode, beyond the usual shift between those films, 30% of the barriers differed by over 0.25 eV (14% of their mean), and the worst by 2.5 eV, which can reverse the change on switching. So such a difference may come from the face that was found, and not from the film or electrode."], "members": [{"member": "PbTiO₃", "note": "Its cell has 15 Å², with an electrode strained by up to 4%. It has doubts on the k-mesh and a band edge that may pin a lower method. ", "PBEsol": -0.51, "LDA": 0.05, "RPBE": -1.95}, {"member": "PbZr₀.₅Ti₀.₅O₃", "note": "Its cell has 32 Å², with an electrode strained by up to 1%. It has no rotation axis, so its faces can slide as they relax. It has doubts on the k-mesh. ", "r²SCAN+rVV10": -0.7, "LDA": -0.35, "RPBE": -1.28}]}]}